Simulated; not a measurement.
{"title": "On bare bixbyite In₂O₃(111), TiF₄ hands one F to one In atom, while the rest of it bonds to an O atom", "sort": "barrier of a ligand's transfer to an oxide", "process": "A model of a step in thermal atomic layer etching. Materials and reagents are varied systematically, so this pair needn't be a known or workable etch.", "equation": "O* + TiF₄ → O–TiF₃* + F*", "notation": "A star marks what is bound to the surface. Each gas is the one written molecule, though some would condense or form dimers, as those of Al and Ga do strongly.", "surface": "bare bixbyite In₂O₃(111). The reacting atom is one of the top In atoms, chosen for its low coordination. It starts with 5 O as neighbours. Only paths that hand the ligand to that atom were searched.", "series": [{"series": "On oxides, TiF₄ hands one F to a metal atom, while the rest of it bonds to an O atom", "what_changes": "the surface", "here": "bare bixbyite In₂O₃(111)"}, {"series": "On the (111) face of a bixbyite oxide, TiF₄ hands one F to a metal atom, while the rest of it bonds to an O atom", "what_changes": "the compound", "here": "In₂O₃"}, {"series": "On bare bixbyite In₂O₃(111), a reagent hands one F to one In atom, while the rest of it bonds to an O atom", "what_changes": "the reagent", "here": "TiF₄"}, {"series": "On bare bixbyite In₂O₃(111), MF₄ hands one F to one In atom, while the rest of it bonds to an O atom", "what_changes": "the central atom M", "here": "Ti"}], "method": {"slab": "The slab was cut from the bulk crystal, with 3 trilayers, of which the lowest is held. Its back is bare and relaxed. For this record DFT relaxed all but the 40 held atoms of the slab's 120 (In₄₈O₇₂), in a periodic cell of 14.32 by 14.32 Å at 120° (1.78 nm²) that is 22.5 Å high.", "dft": "Plane-wave PAW DFT, with a cutoff of 570 eV (around which the plane waves fade out), the Γ point alone, Gaussian smearing of 0.02 eV and a dipole correction. Each gas is one molecule in a box, at the same cutoff. Structures were converged on r²SCAN+rVV10's own forces, to 0.03 eV/Å unless a doubt says otherwise, by our optimiser, in which a learned potential only chooses the next point. Each energy is then a single point with a search for lower electronic states, magnetic ones included. The values in HSE06-D3(BJ), rev-vdW-DF2, RPBE and ωB97M-V are such single points on r²SCAN+rVV10's structures, and not those methods' own minima or saddles. RPBE has no dispersion term, so can put a state that dispersion binds, as it does a large adsorbed molecule, far too high.", "search": "Paths were searched with the potential PET-MAD (PET-MAD-S 1.6, learned from r²SCAN without spin), with D3(BJ) added. From 32 choices of reacting atoms it relaxed 212 poses with the bonds half made, tried to climb from 31 of them to saddles, and drove the bonds from 20 other starts, and found 22 paths, repeats included. The choices were of these sorts: Ti goes to a bridging O of the same In atom; Ti goes to a bridging O that isn't bonded to that In atom. 3 of the lowest paths were then tried in DFT. The record gives one that runs downhill from the gas if there is one, and otherwise the lowest, preferring those without side reactions. Each saddle has a negative curvature in DFT, and was followed down on both sides. A lower path, or another reaction altogether, may exist. Any barrier between the gas and the path's start wasn't searched for in DFT. DFT relaxed the adsorbed complex from a given start, which was adapted from a like gas's structure on this face.", "zero_point_terms": "They are harmonic, from the vibrations of 13 atoms at and around the reacting bonds, with all the others held.", "warnings": "The optimiser's points go through the program's interface for dynamics, which can warn of a trajectory's energy whenever the search jumps to an unrelated structure. A real change of electronic state at a given structure shows against its single point, and is then listed as a doubt."}, "known_errors": ["This sort of step hasn't been checked against measurements on surfaces.", "A search with twice the effort and another seed led DFT to a highest saddle or a product over 0.1 eV lower in 8 of 28 repeated cases (by up to 1.19 eV), and to another sort of outcome in 3. On bare oxides alone, it found a lower one in 4 of 7. A finer k-mesh changed 14 cases' energies by 0.003 eV on average (0.4% of their mean size), and by at most 0.01.", "Molecules and crystals passed our check of the changes between like cases, against measured or tabulated enthalpies, which include the vibrations that these energies lack. r²SCAN+rVV10's mean errors, with their shares of the enthalpies' mean size, were 0.17 eV (5%) for 19 sublimations of halides, 0.10 eV (9%) for 13 gaseous dimers and adducts, 0.31 eV (33%) for 9 gas reactions that each exchange two to four F for Cl (half of it from InF₃ alone) and 0.33 eV (35%) for 4 reactions that form gaseous acetylacetonates. In the first two groups its values mostly lie above the enthalpies. On r²SCAN+rVV10's structures the four shares were 4, 8, 50 and 52% in HSE06-D3(BJ); 11, 10, 39 and 46% in rev-vdW-DF2; 43, 42, 41 and 53% in RPBE; 4, 5, 35 and 24% in ωB97M-V.", "Energies are electronic ones, extrapolated to no smearing, with no zero-point, thermal or entropy terms and no spin–orbit coupling. They hold for this slab and coverage, and the slab's size wasn't varied for this case.", "Products in which the halogen has also taken the site of one of the surface's O weren't sought, so the series leave out the few that turned up. "], "doubts": ["Some of these results are doubtful; see the notes after them."], "reacting_bonds": {"site_and_mechanism": "Ti goes to a bridging O of the same In atom", "bonds_to_form": ["F125–In107", "Ti121–O116"], "bonds_to_break": ["Ti121–F125"], "bonds_free_to_break_or_stay": ["O116–In107"]}, "outcome": "One saddle was found on the path.", "values": [{"quantity": "barrier", "definition": "The energy of the saddle less that of the adsorbed complex. The path itself starts 0.54 eV above the latter, and no barrier between those two was calculated.", "eV": {"r²SCAN+rVV10": 0.86, "HSE06-D3(BJ)": 0.87, "rev-vdW-DF2": 0.58, "RPBE": 0.24, "ωB97M-V": 0.89}, "agreement": "The slab's 4 methods with dispersion span 0.31 eV, or 36% of r²SCAN+rVV10's value.", "zero_point_term_to_add_eV": {"r²SCAN+rVV10": -0.03}}, {"quantity": "saddle's energy from the gas", "definition": "The energy of the saddle less that of the reactants apart. It's negative where the saddle lies below the gas's level.", "eV": {"r²SCAN+rVV10": -1.45, "HSE06-D3(BJ)": -1.39, "rev-vdW-DF2": -1.05, "RPBE": -0.35, "ωB97M-V": -1.45}, "agreement": "The slab's 4 methods with dispersion agree on the sign, and span 0.40 eV, or 28% of r²SCAN+rVV10's value. RPBE, without dispersion, has the same sign as r²SCAN+rVV10.", "zero_point_term_to_add_eV": {"r²SCAN+rVV10": 0.01}}, {"quantity": "reverse barrier", "definition": "The energy of the saddle less that of the path's end.", "eV": {"r²SCAN+rVV10": 0.11, "HSE06-D3(BJ)": 0.14, "rev-vdW-DF2": 0.15, "RPBE": 0.22, "ωB97M-V": 0.12}, "agreement": "The slab's 4 methods with dispersion span 0.04 eV, or 36% of r²SCAN+rVV10's value.", "zero_point_term_to_add_eV": {"r²SCAN+rVV10": 0.0}}, {"quantity": "adsorption energy", "definition": "The energy of the adsorbed complex less that of the reactants apart. It's negative where the gas binds. That state is a chemically bound adduct, with Ti121–O119 formed. Only places near the reacting sites were searched.", "eV": {"r²SCAN+rVV10": -2.31, "HSE06-D3(BJ)": -2.26, "rev-vdW-DF2": -1.63, "RPBE": -0.59, "ωB97M-V": -2.34}, "agreement": "The slab's 4 methods with dispersion agree on the sign, and span 0.71 eV, or 31% of r²SCAN+rVV10's value. RPBE, without dispersion, has the same sign as r²SCAN+rVV10.", "zero_point_term_to_add_eV": {"r²SCAN+rVV10": 0.04}}, {"quantity": "reaction energy", "definition": "The energy of the path's end less that of the reactants apart. It's negative where the step releases energy. The product is the minimum in which this path ends, and may not be the lowest.", "eV": {"r²SCAN+rVV10": -1.57, "HSE06-D3(BJ)": -1.53, "rev-vdW-DF2": -1.2, "RPBE": -0.57, "ωB97M-V": -1.57}, "agreement": "The slab's 4 methods with dispersion agree on the sign, and span 0.37 eV, or 24% of r²SCAN+rVV10's value. RPBE, without dispersion, has the same sign as r²SCAN+rVV10.", "zero_point_term_to_add_eV": {"r²SCAN+rVV10": 0.01}}, {"quantity": "reaction energy to the lowest product found", "definition": "The same equation's energy, to the lowest product of a separate search over sites and conformers, which a learned potential proposed and DFT relaxed. No path to that product was calculated. This case's series take this value. Its route or site: Ti goes to a bridging O that isn't bonded to that In atom. In it In107 is bonded to O110, O78, O109, O89 and O116; O113 is bonded to In93, Ti121, In96 and In99; Ti121 is bonded to F125, F122, O116, F123 and O113; F124 is bonded to In102 and In105. In that product the ligand is mainly on another metal atom than the reacting one.", "eV": {"r²SCAN+rVV10": -2.08, "HSE06-D3(BJ)": -1.99, "rev-vdW-DF2": -1.47, "RPBE": -0.53, "ωB97M-V": -2.08}, "agreement": "The slab's 4 methods with dispersion agree on the sign, and span 0.61 eV, or 29% of r²SCAN+rVV10's value. RPBE, without dispersion, has the same sign as r²SCAN+rVV10."}], "rate_constants": {"about": "log₁₀ of rates in s⁻¹ over one saddle at one site, by harmonic transition-state theory. Each takes its method's energies, and r²SCAN+rVV10's quantum vibrations of the atoms that the zero-point terms cover, with those under 50 cm⁻¹ raised to that. The spread is that of the methods with dispersion. It isn't the whole error, since tunnelling, other paths, anharmonic motion and the other atoms' entropy are left out. None is given where a barrier is too low for the theory, or from a molecule that the method binds by under 3kT. They haven't been checked against measurements, and aren't rates of growth or etching.", "tables": [{"of": "From the adsorbed complex over the saddle. The molecule can desorb instead, so this doesn't rank gases by how readily they react.", "rates": [{"celsius": 150, "log10_per_second": {"r²SCAN+rVV10": 3.9, "HSE06-D3(BJ)": 3.8, "rev-vdW-DF2": 7.2, "RPBE": 11.2, "ωB97M-V": 3.5}, "spread_in_decades": 3.7}, {"celsius": 250, "log10_per_second": {"r²SCAN+rVV10": 5.9, "HSE06-D3(BJ)": 5.7, "rev-vdW-DF2": 8.5, "RPBE": 11.8, "ωB97M-V": 5.6}, "spread_in_decades": 2.9}, {"celsius": 350, "log10_per_second": {"r²SCAN+rVV10": 7.2, "HSE06-D3(BJ)": 7.1, "rev-vdW-DF2": 9.4, "RPBE": 12.2, "ωB97M-V": 6.9}, "spread_in_decades": 2.5}]}, {"of": "Backwards from the path's end over the saddle.", "rates": [{"celsius": 150, "log10_per_second": {"r²SCAN+rVV10": 10.9, "HSE06-D3(BJ)": 10.6, "rev-vdW-DF2": 10.5, "RPBE": 9.7, "ωB97M-V": 10.8}, "spread_in_decades": 0.4}, {"celsius": 250, "log10_per_second": {"r²SCAN+rVV10": 11.2, "HSE06-D3(BJ)": 10.9, "rev-vdW-DF2": 10.8, "RPBE": 10.2, "ωB97M-V": 11.1}, "spread_in_decades": 0.4}, {"celsius": 350, "log10_per_second": {"r²SCAN+rVV10": 11.3, "HSE06-D3(BJ)": 11.1, "rev-vdW-DF2": 11.1, "RPBE": 10.5, "ωB97M-V": 11.3}, "spread_in_decades": 0.2}]}]}, "notes": ["The ligand lands beside the reacting atom, on In102 and In105, and not In107.", "The bond Ti121–O116 is already made at the path's start, so the reagent is chemically bound there, and any barrier to that bond's forming is unknown."], "states": {"about": "All of these are r²SCAN+rVV10's, unless a key names another method. An atom's number is its place in the cell, and a bonded neighbour is any atom within about 1.3 times the sum of the covalent radii, which at a saddle can be a mere contact. Energies count from the surface before the step, with any arriving gas far away. An imaginary wavenumber is from DFT's curvature along a direction that the optimiser's model gave, so its size is a lower limit. A slab's gap and edges are those of the whole thin slab at its k-points, surface states and underside included, so they aren't the material's own. Where a molecule has no bound empty level, its LUMO is a state of its box. The dipole is the whole cell's, and is positive where its positive end is on top.", "in_order": [{"state": "the surface before the step", "is": "a minimum", "lengths_Å": {"O116–In107": 2.1}, "bonded_neighbours_Å": {"In107": "O116 2.10, O78 2.13, O109 2.13, O110 2.15, O89 2.30", "O116": "In107 2.10, In105 2.15, In93 2.15"}, "bader_charges_e": {"In107": 1.91, "O116": -1.25}, "gap_eV": {"r²SCAN+rVV10": 1.42, "HSE06-D3(BJ)": 2.39}, "band_edges_from_the_vacuum_eV": {"r²SCAN+rVV10": {"highest_filled": -6.51, "lowest_empty": -5.09}, "HSE06-D3(BJ)": {"highest_filled": -7.19, "lowest_empty": -4.8}}, "dipole_e_Å": 0.0}, {"state": "the arriving gas", "is": "a molecule of TiF₄", "lengths_Å": {"Ti121–F125": 1.75}, "bonded_neighbours_Å": {"Ti121": "F123 1.75, F125 1.75, F122 1.75, F124 1.75", "F125": "Ti121 1.75"}, "bader_charges_e": {"Ti121": 2.42, "F125": -0.61}, "homo_lumo_gap_eV": {"r²SCAN+rVV10": 6.94, "HSE06-D3(BJ)": 8.61}}, {"state": "the adsorbed complex", "is": "a minimum off the path, the lowest that was found with the gas whole, which may lie at another site", "energy_eV": -2.31, "lengths_Å": {"Ti121–F125": 1.99, "Ti121–O119": 1.82, "F125–In105": 2.14}, "bonded_neighbours_Å": {"In105": "O89 2.11, O81 2.13, O86 2.14, O116 2.14, O119 2.41, F125 2.14", "O119": "Ti121 1.82, In98 2.31, In105 2.41, In100 2.45", "Ti121": "F123 1.76, F122 1.78, F124 1.93, F125 1.99, O119 1.82", "F125": "Ti121 1.99, In105 2.14"}, "bader_charges_e": {"In105": 1.98, "O119": -1.21, "Ti121": 2.41, "F125": -0.76, "sum over the atoms from the gas": -0.34}, "gap_eV": {"r²SCAN+rVV10": 1.46, "HSE06-D3(BJ)": 2.45}, "dipole_e_Å": -0.53, "other_bonds_since_the_reactants": "In94–F124, In105–F125 and O119–Ti121 formed"}, {"state": "the path's start", "is": "a minimum", "energy_eV": -1.77, "lengths_Å": {"F125–In107": 3.43, "Ti121–O116": 1.82, "Ti121–F125": 2.04, "O116–In107": 2.35}, "other_bonds_since_the_reactants": "In105–F125 and In107–F122 formed"}, {"state": "the saddle", "is": "a saddle", "energy_eV": -1.45, "lengths_Å": {"F125–In107": 3.31, "Ti121–O116": 1.8, "Ti121–F125": 2.72, "O116–In107": 2.33}, "angles_deg": {"Ti121–F125–In107": 64, "O116–In107–F125": 58, "F125–Ti121–O116": 75, "In107–O116–Ti121": 102}, "imaginary_wavenumber_per_cm": 120, "bonded_neighbours_Å": {"In107": "O110 2.09, O109 2.10, O78 2.11, O89 2.22, O116 2.33", "O116": "Ti121 1.80, In107 2.33, In93 2.38, In105 2.40", "Ti121": "F124 1.76, F123 1.76, F122 1.79, O116 1.80", "F125": "In105 2.17, In102 2.56"}, "bader_charges_e": {"In107": 1.93, "O116": -1.21, "Ti121": 2.38, "F125": -0.8, "sum over the atoms from the gas": -0.32}, "gap_eV": {"r²SCAN+rVV10": 1.41, "HSE06-D3(BJ)": 2.39}, "dipole_e_Å": -0.37, "other_bonds_since_the_reactants": "In102–F125 and In105–F125 formed"}, {"state": "the path's end", "is": "a minimum", "energy_eV": -1.57, "lengths_Å": {"F125–In107": 3.61, "Ti121–O116": 1.79, "Ti121–F125": 3.68, "O116–In107": 2.35}, "bonded_neighbours_Å": {"In107": "O110 2.08, O109 2.10, O78 2.11, O89 2.18, O116 2.35", "O116": "Ti121 1.79, In107 2.35, In93 2.41, In105 2.45", "Ti121": "F123 1.75, F124 1.76, F122 1.78, O116 1.79", "F125": "In102 2.23, In105 2.25"}, "bader_charges_e": {"In107": 1.92, "O116": -1.21, "Ti121": 2.36, "F125": -0.78, "sum over the atoms from the gas": -0.33}, "gap_eV": {"r²SCAN+rVV10": 1.42, "HSE06-D3(BJ)": 2.4}, "dipole_e_Å": -0.26, "other_bonds_since_the_reactants": "In102–F125 and In105–F125 formed"}]}, "structures": {"about": "Positions in Å of the reacting groups and the atoms that hold them, with the vacuum along +z. The minima and saddles are r²SCAN+rVV10's. The slab is periodic in its plane, so two bonded atoms may be printed a cell apart.", "the path's start": "O78 5.53 3.11 11.01; O89 3.30 4.13 12.39; In93 3.30 -0.23 12.78; In102 3.66 6.24 12.87; In105 1.72 2.84 13.11; In107 5.27 3.34 13.13; O109 6.97 2.16 13.45; O110 5.55 5.41 13.39; O116 3.74 1.69 13.79; Ti121 3.76 2.08 15.57; F122 4.96 3.50 15.45; F123 2.49 1.48 16.63; F124 5.02 0.96 16.12; F125 2.42 3.52 15.04", "the saddle": "O78 5.59 3.07 10.96; O89 3.34 4.03 12.19; In93 3.29 -0.21 12.81; In102 3.55 6.11 12.96; In105 1.74 2.94 13.13; In107 5.27 3.32 13.03; O109 6.95 2.14 13.47; O110 5.50 5.35 13.41; O116 3.70 1.85 13.95; Ti121 3.78 2.26 15.70; F122 5.01 3.56 15.73; F123 2.22 2.40 16.49; F124 4.57 0.90 16.48; F125 2.52 4.38 14.55", "the path's end": "O78 5.61 3.07 10.95; O89 3.37 3.96 12.21; In93 3.29 -0.22 12.78; In102 3.50 6.10 13.00; In105 1.74 2.97 13.15; In107 5.29 3.31 13.03; O109 6.96 2.12 13.49; O110 5.49 5.34 13.46; O116 3.74 1.82 13.98; Ti121 4.03 1.89 15.74; F122 5.15 3.27 15.84; F123 2.50 2.23 16.54; F124 4.77 0.41 16.34; F125 2.27 4.80 14.33"}, "notes_on_the_results": {"doubts": ["The path's start lies 0.54 eV above the adsorbed complex. No path up to it was converged, so a higher saddle may lie there.", "In the adsorbed complex, from which the barrier counts, the gas is bonded to In94, In105 and O119 and not to the reacting site. In r²SCAN+rVV10 0.54 eV of that value is its move from there to the path's start."]}, "run_times": ["search for a molecule's low forms with the learned potential OrbMol-v2 (5 atoms): 13 s on 8 vCPUs (Intel Xeon).", "search for the step's paths with the learned potential PET-MAD and D3(BJ) (125 atoms): 4,465 s on 16 vCPUs (AMD EPYC).", "r²SCAN+rVV10 relaxation, with the learned potential PET-MAD choosing the steps, 10 runs (120 to 125 atoms): 41 to 272 s each on 16 vCPUs (AMD EPYC, AMD EPYC 9755, Intel Xeon).", "r²SCAN+rVV10 single point, with a search for lower electronic states, 13 runs (120 to 125 atoms): 105 to 288 s each on 16 vCPUs (AMD EPYC, AMD EPYC 9755, Intel Xeon).", "r²SCAN+rVV10 relaxation of a molecule in the DFT code, with the learned potential PET-MAD choosing the steps (5 atoms): 21 s on 8 vCPUs (AMD EPYC).", "r²SCAN+rVV10 single point of a molecule in the DFT code, with a search for lower electronic states (5 atoms): 24 s on 8 vCPUs (AMD EPYC).", "r²SCAN+rVV10 search for saddles and their ends in the DFT code, with the learned potential PET-MAD choosing the steps (125 atoms): 2,296 s on 16 vCPUs (Intel Xeon).", "search for the lowest product with the learned potential PET-MAD and D3(BJ) (125 atoms): 653 s on 16 vCPUs (AMD EPYC).", "rev-vdW-DF2 single point, with a search for lower electronic states, 3 runs (120 to 125 atoms): 65 to 106 s each on 16 vCPUs (AMD EPYC, AMD EPYC 9755, Intel Xeon).", "RPBE single point, with a search for lower electronic states, 3 runs (120 to 125 atoms): 48 to 75 s each on 16 vCPUs (AMD EPYC, AMD EPYC 9755, Intel Xeon).", "HSE06-D3(BJ) single point, with a search for lower electronic states (125 atoms): 552 s on 16 vCPUs (Intel Xeon).", "ωB97M-V single point, with a search for lower electronic states (125 atoms): 3,199 s on 16 vCPUs (Intel Xeon).", "rev-vdW-DF2 single point of a molecule in the DFT code, with a search for lower electronic states (5 atoms): 14 s on 8 vCPUs (AMD EPYC).", "RPBE single point of a molecule in the DFT code, with a search for lower electronic states (5 atoms): 9 s on 8 vCPUs (AMD EPYC).", "HSE06-D3(BJ) single point of a molecule in the DFT code, with a search for lower electronic states (5 atoms): 20 s on 8 vCPUs (AMD EPYC).", "ωB97M-V single point of a molecule in the DFT code, with a search for lower electronic states (5 atoms): 39 s on 8 vCPUs (AMD EPYC).", "HSE06-D3(BJ) single point, with a search for lower electronic states (120 atoms): 14 s on one H200.", "ωB97M-V single point, with a search for lower electronic states (120 atoms): 27 s on one H200.", "rev-vdW-DF2 single points on 3 structures in the DFT code, with a search for lower electronic states (125 atoms): 304 s on 16 vCPUs (Intel Xeon).", "RPBE single points on 3 structures in the DFT code, with a search for lower electronic states (125 atoms): 212 s on 16 vCPUs (Intel Xeon).", "HSE06-D3(BJ) single points on 3 structures in the DFT code, with a search for lower electronic states (125 atoms): 1,596 s on 16 vCPUs (Intel Xeon).", "ωB97M-V single points on 3 structures in the DFT code, with a search for lower electronic states (125 atoms): 4,708 s on 16 vCPUs (Intel Xeon).", "r²SCAN+rVV10 force constants by finite differences in the DFT code, 5 runs (120 to 125 atoms): 445 to 1,819 s each on 16 vCPUs (AMD EPYC, AMD EPYC 9755, Intel Xeon).", "r²SCAN+rVV10 force constants by finite differences in the DFT code (5 atoms): 76 s on 8 vCPUs (AMD EPYC).", "HSE06-D3(BJ) single point, with a search for lower electronic states (125 atoms): 18 s on one H100.", "ωB97M-V single point, with a search for lower electronic states (125 atoms): 35 s on one H100."]}